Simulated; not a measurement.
{"formula": "Ti2PdPt", "space_group": "P4/mmm", "property": "relaxed structure and formation energy", "method": {"name": "r²SCAN", "program": "dft", "known_error": "On alloys and other crystals with few anions or none in our tests, it missed measured formation enthalpies by 0.05 eV per atom and volumes by 1.5% on average. Its competing phases and elements may have used any of our builds. Put on one zero, their energies agreed within 0.13 meV per atom in nine of ten, but about one magnetic run in fifty ended in another state."}, "notes": ["A learned potential took the relaxation's first steps, and DFT finished it. No distortion of lower symmetry was looked for, except any that an order of spins or orbitals brings, so the crystal may be unstable against one.", "The values with spin–orbit coupling rest on a further run, with no atom moved and the spins started along c. All the others leave it out.", "The hull is built from a list of measured and predicted phases of these elements, in the same method. Most of those were relaxed by a learned potential and then loosely by DFT, which in a few left the potential's cell as it was.", "In our tests the cohesive energies of 22 transition metals missed by 0.4 eV per atom on average, and a compound carries its elements' errors in proportion.", "The states at the Fermi level are averaged over about 0.1 eV.", "The formation energy is relative to ω-Ti (lower in r²SCAN than its usual form), fcc Pd (ferromagnetic in r²SCAN, unlike the real metal; the moments lower that metal by about 10 meV per Pd atom) and fcc Pt.", "Our list of phases has no other structure of this formula, so none was compared.", "r²SCAN can give a metal moments that are too large, or that the real one lacks, and can choose the wrong order."], "values": {"formation_energy_eV_per_atom": -0.778, "energy_above_hull_meV_per_atom": 24, "cohesive_energy_eV_per_atom": 5.57, "band_gap_eV": 0.0, "states_at_fermi_level_per_eV_per_atom": 0.7, "unenhanced_sommerfeld_coefficient_mJ_per_K2_per_mol_of_atoms": 1.64, "density_g_per_cm3": 10.71, "volume_Å3_per_atom": 15.39, "magnetic_order": "antiferromagnetic", "kind_of_order_is_decided_in_this_method": true, "net_moment_μB_per_formula_unit": 0.0, "formation_energy_with_spin_orbit_eV_per_atom": -0.774, "band_gap_with_spin_orbit_eV": 0.0, "states_at_fermi_level_with_spin_orbit_per_eV_per_atom": 0.73, "dimensions_of_bonding": 3, "is_polar": false, "nearest_neighbours_Å": {"Ti–Pd": 2.78, "Ti–Pt": 2.78}, "neighbours": {"Ti": "4 Pd at 2.78 Å, 4 Pt at 2.78 Å and 4 Ti at 2.83 Å [cuboctahedron]", "Pd": "8 Ti at 2.78 Å and 4 Pt at 2.83 Å [cuboctahedron]", "Pt": "8 Ti at 2.78 Å and 4 Pd at 2.83 Å [cuboctahedron]"}, "shortest_distances_of_other_pairs_Å": {"Pd–Pd": 3.85, "Pt–Pt": 3.85}, "lowest_mixture_of_other_formulas": [{"formula": "Ti5Pt3", "space_group": "P-4m2", "share_of_atoms": 0.5, "formation_energy_eV_per_atom": -0.866, "structure_is_by_analogy": true}, {"formula": "TiPd2", "space_group": "Immm", "share_of_atoms": 0.375, "formation_energy_eV_per_atom": -0.649, "structure_is_from": "the Materials Project"}, {"formula": "TiPt", "space_group": "P2_1/m", "share_of_atoms": 0.125, "formation_energy_eV_per_atom": -1.005, "structure_is_by_analogy": true}], "energy_above_that_mixture_meV_per_atom": 24}, "structure": {"cell": {"a": 4, "c": 3.849}, "sites": [["Ti", "2e", 0, 0.5, 0.5], ["Pd", "1a", 0, 0, 0], ["Pt", "1c", 0.5, 0.5, 0]], "relaxed_in": "r²SCAN", "before_relaxation": {"source": "a calculated one from the Alexandria database", "space_group": "P4/mmm", "cell": {"a": 4.01, "c": 3.868}, "sites": [["Ti", "2e", 0, 0.5, 0.5], ["Pd", "1a", 0, 0, 0], ["Pt", "1c", 0.5, 0.5, 0]]}}, "run_times": {"relaxation_and_ground_state": ["The learned potential PET-MAD, first guess at the structure, which DFT may not use (4 atoms): 15 s on 4 vCPUs (AMD EPYC).", "r²SCAN single point, 14 runs: from 5 s (4 atoms, 686 k-points, light settings) to 49 s (16 atoms, 196 k-points, spin-polarised, light settings) on 4 vCPUs (AMD EPYC), summing to 3.8 min.", "r²SCAN single point, 3 runs (spin-polarised): from 13 s (16 atoms, 192 k-points, light settings) to 45 s (16 atoms, 864 k-points) on 16 vCPUs (AMD EPYC), summing to 77 s.", "r²SCAN relaxation (4 atoms, 588 k-points, spin-polarised, 6 steps): 23 s on 4 vCPUs (AMD EPYC).", "r²SCAN relaxation, 5 runs (spin-polarised): from 8 s (4 atoms, 3,528 k-points, 5 steps) to 93 s (16 atoms, 864 k-points, 4 steps) on 16 vCPUs (AMD EPYC), summing to 2.7 min.", "r²SCAN single point, 2 runs (spin-polarised, light settings): 25 s (8 atoms, 384 k-points) and 33 s (4 atoms, 686 k-points) on 4 vCPUs (AMD EPYC).", "r²SCAN single point with band energies (8 atoms, 1,728 k-points, bands at 186 k-points, spin-polarised): 29 s on 16 vCPUs (AMD EPYC).", "r²SCAN single point with density of states (8 atoms, 144 k-points, 1,152-point k-mesh for the density of states, spin-polarised): 11 s on 16 vCPUs (AMD EPYC).", "r²SCAN+SOC single point with density of states (8 atoms, 144 k-points, 1,152-point k-mesh for the density of states): 28 s on 16 vCPUs (AMD EPYC).", "Together these used 1.7 vCPU-hours."]}}